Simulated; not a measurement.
{"formula": "KY3Ag2Se6", "space_group": "C2/m", "property": "electric field gradients and quadrupole couplings", "method": {"name": "r²SCAN+rVV10", "program": "dft", "known_error": "In our tests on 74 crystals, 83 quadrupole couplings of various elements lay typically 10% from the measured ones, and within 25% four times in five, though small ones can be far off."}, "notes": ["The gradients are for atoms at rest. Vzz is the tensor's principal value of largest size. A coupling is the size of eQVzz/h, for the isotope's tabulated quadrupole moment Q (Stone, IAEA, INDC(NDS)-0833, 2021). A site's number counts its element's sites in the structure's order.", "The remaining notes are on the crystal's structure and ground state.", "r²SCAN+rVV10 puts Cu's and Ag's filled d levels too high, so such a compound's gap is typically 0.6 to 1.1 eV too narrow, and can close."], "caution": "Some of these results are doubtful; see the notes after them.", "structure": {"cell": {"a": 18.871, "b": 4.127, "c": 8.186, "beta": 105}, "sites": [["K", "2a", 0, 0, 0], ["Ag", "4i", 0.3125, 0, 0.6763], ["Y", "2c", 0, 0, 0.5], ["Y", "4i", 0.3294, 0, 0.1828], ["Se", "4i", 0.1601, 0, 0.5622], ["Se", "4i", 0.1741, 0, 0.072], ["Se", "4i", 0.4846, 0, 0.2627]], "relaxed_in": "r²SCAN+rVV10", "starting_structure": "a calculated one from the Alexandria database"}, "values": {"sites": {"K": {"Vzz_1e21_V_per_m2": 1.38, "asymmetry": 0.43, "Vzz_axis": "at 82° to its shortest bond (to Se)", "isotope": "39K", "quadrupole_coupling_size_MHz": 2.01, "highest_NQR_line_MHz": 1.04}, "Ag": {"Vzz_1e21_V_per_m2": 1.76, "asymmetry": 0.01}, "Y1": {"Vzz_1e21_V_per_m2": 6.84, "asymmetry": 0.32}, "Y2": {"Vzz_1e21_V_per_m2": -4.6, "asymmetry": 0.16}, "Se1": {"Vzz_1e21_V_per_m2": 2.63, "asymmetry": 0.35}, "Se2": {"Vzz_1e21_V_per_m2": -9.26, "asymmetry": 0.02}, "Se3": {"Vzz_1e21_V_per_m2": 3.77, "asymmetry": 0.88}}}, "ground_state": {"method": "r²SCAN+rVV10", "program": "dft", "energy_above_hull_meV_per_atom": 58, "magnetic_order": "none"}, "notes_on_the_results": {"notes": ["Where the asymmetry is near 1, Vzz's sign and axis say little."]}, "run_times": {"this_property": ["r²SCAN+rVV10 single point with electric field gradients (12 atoms, 135 k-points): 13 s on 16 vCPUs (Intel Xeon)."]}}